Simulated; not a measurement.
{"formula": "Zr2AuGa3", "space_group": "Fmmm", "property": "electric field gradients and quadrupole couplings", "method": {"name": "r²SCAN", "program": "dft", "known_error": "These runs use's own PAW data, which differ from the ground state's."}, "notes": ["The gradients are for atoms at rest. Vzz is the tensor's principal value of largest size. A coupling is the size of eQVzz/h, for the isotope's tabulated quadrupole moment Q (Stone, IAEA, INDC(NDS)-0833, 2021). A site's number counts its element's sites in the structure's order.", "Spin–orbit coupling is left out, which can move the gradients at and beside Au. In our tests it moved some heavy elements' by next to nothing, and Bi's in Bi₂Se₃ by over half."], "caution": "The crystal's structure or ground state is in some doubt; see the notes after the results.", "structure": {"cell": {"a": 6.511, "b": 8.701, "c": 15.145}, "sites": [["Zr", "8f", 0.25, 0.25, 0.25], ["Zr", "8g", 0.2498, 0, 0], ["Au", "8i", 0, 0, 0.333], ["Ga", "8i", 0, 0, 0.1655], ["Ga", "16m", 0, 0.2485, 0.0827]], "relaxed_in": "r²SCAN", "starting_structure": "a calculated one from the Alexandria database"}, "values": {"sites": {"Zr1": {"Vzz_1e21_V_per_m2": -9.98, "asymmetry": 0.54, "isotope": "91Zr", "quadrupole_coupling_size_MHz": 42.5, "highest_NQR_line_MHz": 12.1}, "Zr2": {"Vzz_1e21_V_per_m2": -8.65, "asymmetry": 0.59, "isotope": "91Zr", "quadrupole_coupling_size_MHz": 36.8, "highest_NQR_line_MHz": 10.4}, "Au": {"Vzz_1e21_V_per_m2": 8.33, "asymmetry": 0.0, "Vzz_axis": "along a", "isotope": "197Au", "quadrupole_coupling_size_MHz": 110, "highest_NQR_line_MHz": 55.1}, "Ga1": {"Vzz_1e21_V_per_m2": 5.35, "asymmetry": 0.65, "isotope": "69Ga", "quadrupole_coupling_size_MHz": 22.1, "highest_NQR_line_MHz": 11.8}, "Ga2": {"Vzz_1e21_V_per_m2": 4.95, "asymmetry": 0.76, "isotope": "69Ga", "quadrupole_coupling_size_MHz": 20.5, "highest_NQR_line_MHz": 11.2}}}, "ground_state": {"method": "r²SCAN", "program": "dft", "energy_above_hull_meV_per_atom": 61, "magnetic_order": "none"}, "notes_on_the_results": {"notes": ["By Löwdin's projections in the DFT code, Au's d orbitals hold 9.52 electrons, and dxy + dx²−y² − (dxz + dyz)/2 − dz² is −0.09, with z along the axis of Vzz. These counts move charge from anions to cations, so they compare only between sites with like neighbours, and to about 0.03 electron. A positive imbalance makes Vzz more positive, but uneven p orbitals, which aren't counted, often outweigh it.", "The gradient at Au is less sure than the known error says. Those of linear gold(I) were 11 to 38% too small, and those of square-planar gold(III) up to 1.9 mm/s off, most of all where the measured one is near zero.", "At Zr1, Zr2, Ga1 and Ga2, a coarser mesh of k-points may change the gradient by up to a quarter, or by 0.04 × 10²¹ V/m² where it is small.", "The remaining notes are on the crystal's structure and ground state.", "Another structure of this formula, one built by analogy with a form of Zr₂CuGa₃, in space group Cm, lies 45 meV per atom below the crystal."]}, "run_times": {"this_property": ["r²SCAN single point with electric field gradients (12 atoms, 1,024 k-points): 72 s on 4 vCPUs (Intel Xeon).", "r²SCAN single point with electric field gradients on a coarser k-mesh as a check (12 atoms, 504 k-points): 52 s on 4 vCPUs (Intel Xeon).", "r²SCAN single point (12 atoms, 504 k-points): 18 s on 16 vCPUs (Intel Xeon).", "Together these used 13 vCPU-minutes."]}}